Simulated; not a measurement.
{"material": "amorphous SiO₂/largely crystalline HfO₂ with an oxide layer of 50% Dy and 50% Gd, at 3.6×10¹⁴ cations/cm²", "family": "thinner and thicker dipole layers between amorphous silica and largely crystalline hafnia", "design": {"dopant": "Dy", "codopant": "Gd", "share": 50, "cations": 4}, "added_cations_1e14_per_cm2": {"Dy": 1.81, "Gd": 1.81}, "method": "Learned potentials made this structure. NEP89 quenched the two films, and PET-MAD relaxed them, and then, with every mass set to 25 u, melted the middle of the stack at 5000 K, held it at 3200 K for 4.5 ps, cooled it to 1400 K in 9 ps and then to 100 K, and relaxed it. r²SCAN in VASP at 420 eV (PAW, Γ point, dipole correction) then relaxed it for up to 12 steps, towards 0.12 eV/Å. Atoms tagged 0 stayed where the potentials put them, and those tagged 2 moved as one body. A threshold shift is the vacuum step of a blank, which is the same stack with a layer of HfO₂, less this stack's. The learned potential is poor for open 4f shells, so it melted Y in place of Dy, and only the DFT relaxation tells the two apart. There Dy is trivalent, with its 4f electrons held in the core, so their levels are left out of the gap. The learned potential is poor for open 4f shells, so it melted Y in place of Gd, and only the DFT relaxation tells the two apart. There Gd is trivalent, with its 4f electrons held in the core, so their levels are left out of the gap. Our DFT code has no PAW file of Eu, Gd or Yb with 4f in the core, so VASP calculated these cells. The undoped ones are our DFT code's. The blank's layer has as many cations as this one. What HSE06 adds to the blank is taken from a blank with eight. No cell was tested for whether bonds still join the silica to the hafnia.", "check_against_measurements": "At this dose the method failed its check. With La, Al and Y, mean shifts from the blank were 0.165 V off, where predicting no shift gives 0.166, though the three came out in the measured order. From the stack with no layer, which wasn't the check's zero, they were 0.05 V off. The measured values were interpolated or scaled from other doses, and the other elements and quantities are unchecked at this one. Measured with Dy alone, in other stacks: about −0.25 V from a 1 nm cap, of which an unknown share reached the interface (Van Elshocht et al., Journal of Vacuum Science and Technology B 27, 209, 2009). Measured with Gd alone, in other stacks: about −0.35 V from a cap of unknown dose, though +0.11 V without the gate's silicon overlayer (Caraveo-Frescas et al., Applied Physics Letters, 2012).", "limits": "There is no silicon channel, gate metal or fixed charge, and the layer was put at the interface by hand. The potentials have no explicit long-range electrostatics. PET-MAD's energies favour large dipoles more than r²SCAN's do, so it probably exaggerates differences between layers. The slab's free faces can set its gap. The melt's height is fixed by an assumed volume for each oxide, which the added thickness mostly repeats.", "note": "This is one small glass. Its step scatters from glass to glass by 0.6 to 1.2 V, depending on the layer, so only the mean of many is a prediction. A state's shares are of its weight inside VASP's PAW spheres, and another division would give other shares.", "caution": "Some of these results are doubtful; see the notes after them.", "zero_of_the_shifts": "The blank only adds HfO₂ to HfO₂, which should shift nothing, yet its vacuum step lies 0.21 ± 0.05 V from that of the stack with no layer, for an unknown cause. So the zero of these shifts is unsure by about that much, and those from the blank were mostly more negative than the measured ones.", "threshold_shift_of_all_cells_V": {"mean": -0.305, "standard_error": 0.072, "cells": 127, "mean_from_the_stack_with_no_layer": -0.09}, "r2SCAN": {"vacuum_step_hafnia_less_silica_eV": -0.281, "slab_gap_eV": 4.348, "highest_filled_state_shares": {"O": 0.95, "Si": 0.0, "Hf": 0.05, "Gd": 0.0, "Dy": 0.0}, "lowest_empty_state_shares": {"O": 0.37, "Si": 0.2, "Hf": 0.09, "Gd": 0.08, "Dy": 0.25}, "threshold_shift_V": -0.397, "largest_force_left_eV_per_angstrom": 0.097, "dopants": {"Dy": {"effective_coordination_number": 4.61, "oxygen_bond_angstrom": 2.228, "share_of_its_oxygens_on_Si": 0.6, "share_of_its_oxygens_on_Hf": 0.6}, "Gd": {"effective_coordination_number": 4.25, "oxygen_bond_angstrom": 2.203, "share_of_its_oxygens_on_Si": 0.44, "share_of_its_oxygens_on_Hf": 0.56}}, "Si_O_Si_bridges": 42, "oxygens_on_one_Si": 12, "O_O_bonds": 0}, "structure_from_the_learned_potentials": {"cell_angstrom": [10.5, 10.5, 28.0], "elements": "O Si O Si O O O O O O Si O Si O O O O Si O Si O O O Si O O Si O O O O Si Si Si O O Si O Si O O O O O O O Si Si Si O Si O Si Si O Si O O O O Si O Si Si O O O O O O Si O O Hf O O O O O O O Hf O O Hf O O Hf Hf Hf Hf O O O O O Hf O O O O O Hf O Hf Hf Hf O Hf O Hf Hf O O O Hf O Hf Hf O O O O Hf O O O O O O Hf O O Hf O O Hf O O Hf Hf O O O O Gd O Dy Dy O O O O Gd", "tags": "1000110001011011010110111001100111110001110011100010011110000100000001001121121222111222111222112121122121211221121121122122122221122211211222111111111111", "positions_angstrom": [[2.791, 6.177, 10.954], [8.499, 0.38, 6.49], [6.005, 5.307, 8.082], [9.253, 5.872, 7.025], [7.832, 6.46, 10.842], [7.03, 3.64, 9.915], [2.183, 1.842, 8.271], [8.112, 10.235, 7.933], [0.698, 2.908, 6.35], [6.341, 9.21, 9.74], [9.8, 2.844, 7.197], [9.38, 8.528, 10.292], [0.978, 1.498, 9.342], [5.594, 0.103, 7.464], [3.425, 4.078, 12.309], [9.883, 10.396, 12.226], [1.512, 9.627, 7.939], [6.236, 9.466, 11.356], [10.091, 1.973, 8.534], [9.149, 6.926, 9.956], [4.345, 4.122, 9.839], [7.318, 10.379, 5.478], [6.726, 1.16, 9.609], [3.988, 5.075, 11.206], [7.333, 10.424, 12.029], [7.854, 5.862, 6.193], [1.434, 7.113, 6.176], [1.025, 8.352, 11.6], [2.903, 8.49, 9.865], [1.994, 0.681, 5.91], [9.397, 4.352, 7.564], [3.816, 9.704, 12.923], [10.481, 9.464, 11.03], [10.212, 4.628, 13.898], [2.658, 0.39, 12.91], [5.388, 5.799, 11.47], [5.011, 2.874, 6.275], [5.503, 6.865, 5.975], [4.252, 7.87, 5.982], [6.287, 8.102, 12.161], [4.796, 10.175, 11.706], [0.677, 0.068, 10.04], [9.069, 6.907, 8.288], [4.816, 9.271, 5.267], [7.007, 5.996, 13.52], [0.919, 4.785, 15.005], [6.868, 2.24, 10.797], [2.5, 8.381, 8.331], [2.096, 2.129, 6.666], [8.59, 2.023, 6.468], [2.486, 7.733, 11.246], [5.71, 4.23, 5.694], [5.738, 3.947, 8.958], [6.705, 6.541, 12.043], [10.262, 5.837, 10.312], [8.574, 0.798, 12.578], [9.833, 6.177, 13.648], [1.685, 7.072, 7.795], [0.053, 6.23, 6.057], [9.991, 10.393, 6.184], [1.025, 9.971, 6.409], [8.38, 2.125, 11.515], [6.66, 10.376, 8.645], [6.28, 5.552, 6.481], [3.852, 8.416, 7.449], [5.303, 1.534, 5.393], [3.381, 3.003, 6.241], [5.571, 2.79, 7.82], [1.128, 8.597, 5.581], [1.326, 2.522, 10.528], [5.718, 0.02, 5.84], [2.946, 6.941, 5.49], [7.757, 2.595, 18.464], [5.959, 7.288, 18.623], [6.436, 9.257, 20.913], [9.542, 5.716, 16.67], [4.119, 7.647, 18.305], [6.433, 4.01, 20.915], [6.9, 3.88, 16.178], [8.186, 3.684, 22.726], [8.186, 8.936, 22.726], [4.684, 5.124, 21.208], [3.352, 8.199, 12.529], [9.901, 2.746, 16.836], [9.994, 1.467, 18.536], [9.934, 9.258, 20.91], [1.192, 1.242, 22.673], [8.184, 10.373, 21.2], [8.235, 2.416, 15.779], [3.253, 1.417, 18.597], [7.816, 5.848, 15.349], [9.938, 1.284, 20.719], [4.686, 1.242, 22.673], [2.932, 4.011, 20.915], [1.458, 2.42, 18.321], [7.197, 0.82, 16.562], [4.686, 10.372, 21.201], [4.669, 0.07, 19.149], [1.183, 3.682, 22.733], [1.14, 0.02, 19.151], [6.622, 9.047, 18.063], [6.435, 6.534, 20.724], [2.934, 7.788, 22.305], [0.108, 3.701, 12.683], [2.934, 2.535, 22.3], [1.404, 3.475, 16.482], [9.935, 2.538, 22.301], [2.806, 0.067, 17.123], [1.11, 9.259, 17.583], [1.18, 8.935, 22.727], [1.185, 5.123, 21.208], [9.879, 6.261, 18.525], [9.816, 8.207, 18.055], [2.937, 1.288, 20.713], [8.368, 0.171, 19.088], [2.912, 6.051, 18.42], [4.681, 3.682, 22.729], [6.483, 4.125, 18.126], [2.494, 0.175, 15.123], [9.938, 4.007, 20.914], [8.178, 1.245, 22.67], [1.072, 5.307, 19.108], [1.191, 6.495, 22.677], [1.184, 10.374, 21.2], [5.02, 2.446, 18.203], [2.939, 6.538, 20.721], [2.933, 9.262, 20.918], [9.934, 6.534, 20.723], [8.187, 6.494, 22.679], [2.88, 4.622, 17.083], [6.497, 0.834, 18.495], [6.433, 1.285, 20.714], [4.686, 8.932, 22.726], [6.436, 7.786, 22.305], [2.163, 2.099, 15.348], [10.158, 0.138, 17.054], [9.935, 7.79, 22.302], [4.887, 5.236, 19.053], [8.096, 5.338, 19.073], [6.433, 2.537, 22.298], [8.187, 5.124, 21.206], [4.685, 6.491, 22.683], [1.566, 7.254, 17.399], [8.832, 4.06, 14.602], [1.196, 9.194, 15.461], [8.323, 9.36, 16.802], [6.58, 6.201, 17.062], [3.418, 2.139, 11.658], [0.267, 7.094, 15.333], [8.556, 7.751, 15.402], [8.534, 1.28, 14.09], [4.196, 9.791, 14.484], [5.589, 2.284, 11.709], [9.989, 3.808, 10.752]]}, "structure_after_r2SCAN": {"cell_angstrom": [10.5, 10.5, 28.0], "elements": "O Si O Si O O O O O O Si O Si O O O O Si O Si O O O Si O O Si O O O O Si Si Si O O Si O Si O O O O O O O Si Si Si O Si O Si Si O Si O O O O Si O Si Si O O O O O O Si O O Hf O O O O O O O Hf O O Hf O O Hf Hf Hf Hf O O O O O Hf O O O O O Hf O Hf Hf Hf O Hf O Hf Hf O O O Hf O Hf Hf O O O O Hf O O O O O O Hf O O Hf O O Hf O O Hf Hf O O O O Gd O Dy Dy O O O O Gd", "tags": "1000110001011011010110111001100111110001110011100010011110000100000001001121121222111222111222112121122121211221121121122122122221122211211222111111111111", "positions_angstrom": [[2.802, 6.197, 10.921], [8.499, 0.38, 6.49], [6.005, 5.307, 8.082], [9.253, 5.872, 7.025], [7.88, 6.415, 10.784], [7.016, 3.631, 9.92], [2.183, 1.842, 8.271], [8.112, 10.235, 7.933], [0.698, 2.908, 6.35], [6.43, 9.188, 9.731], [9.8, 2.844, 7.197], [9.412, 8.535, 10.292], [0.987, 1.503, 9.344], [5.594, 0.103, 7.464], [3.48, 4.16, 12.332], [9.89, 10.426, 12.202], [1.512, 9.627, 7.939], [6.325, 9.46, 11.349], [10.091, 1.973, 8.534], [9.196, 6.938, 9.946], [4.348, 4.146, 9.835], [7.318, 10.379, 5.478], [6.73, 1.156, 9.613], [4.014, 5.124, 11.188], [7.346, 10.47, 12.072], [7.854, 5.862, 6.193], [1.434, 7.113, 6.176], [1.053, 8.387, 11.616], [2.9, 8.51, 9.859], [1.994, 0.681, 5.91], [9.397, 4.352, 7.564], [3.889, 9.704, 12.842], [10.5, 9.482, 11.034], [10.359, 4.648, 13.807], [2.714, 0.374, 12.823], [5.41, 5.869, 11.396], [5.011, 2.874, 6.275], [5.503, 6.865, 5.975], [4.252, 7.87, 5.982], [6.438, 8.104, 12.164], [4.855, 10.12, 11.61], [0.691, 0.075, 10.03], [9.069, 6.907, 8.288], [4.816, 9.271, 5.267], [7.094, 5.933, 13.43], [1.082, 4.866, 14.877], [6.85, 2.231, 10.811], [2.5, 8.381, 8.331], [2.096, 2.129, 6.666], [8.59, 2.023, 6.468], [2.497, 7.744, 11.241], [5.71, 4.23, 5.694], [5.738, 3.947, 8.958], [6.763, 6.529, 11.989], [10.345, 5.881, 10.277], [8.605, 0.844, 12.599], [9.982, 6.174, 13.454], [1.685, 7.072, 7.795], [0.053, 6.23, 6.057], [9.991, 10.393, 6.184], [1.025, 9.971, 6.409], [8.361, 2.152, 11.531], [6.66, 10.376, 8.645], [6.28, 5.552, 6.481], [3.852, 8.416, 7.449], [5.303, 1.534, 5.393], [3.381, 3.003, 6.241], [5.571, 2.79, 7.82], [1.128, 8.597, 5.581], [1.35, 2.538, 10.511], [5.718, 0.02, 5.84], [2.946, 6.941, 5.49], [7.975, 2.709, 18.117], [6.12, 7.46, 18.43], [6.656, 9.396, 20.694], [9.704, 5.836, 16.489], [4.288, 7.762, 18.024], [6.653, 4.149, 20.695], [7.036, 4.04, 16.057], [8.406, 3.823, 22.506], [8.406, 9.074, 22.507], [4.904, 5.263, 20.989], [3.401, 8.192, 12.504], [10.154, 2.851, 16.683], [10.249, 1.558, 18.346], [10.154, 9.397, 20.691], [1.412, 1.38, 22.454], [8.404, 10.512, 20.981], [8.375, 2.561, 15.785], [3.486, 1.526, 18.414], [7.975, 5.912, 15.233], [10.158, 1.422, 20.5], [4.906, 1.38, 22.453], [3.152, 4.15, 20.696], [1.715, 2.51, 18.129], [7.272, 0.942, 16.373], [4.906, 10.51, 20.982], [4.883, 0.175, 18.945], [1.403, 3.82, 22.514], [1.31, 0.123, 18.947], [6.811, 9.192, 17.87], [6.655, 6.673, 20.504], [3.154, 7.926, 22.085], [0.223, 3.638, 12.641], [3.154, 2.674, 22.081], [1.639, 3.567, 16.323], [10.155, 2.676, 22.082], [2.974, 0.135, 16.983], [1.248, 9.34, 17.4], [1.4, 9.074, 22.508], [1.405, 5.261, 20.988], [10.114, 6.394, 18.32], [9.954, 8.32, 17.82], [3.157, 1.427, 20.494], [8.572, 0.32, 18.881], [3.107, 6.164, 18.217], [4.9, 3.821, 22.509], [6.679, 4.281, 17.997], [2.656, 0.248, 15.028], [10.158, 4.146, 20.695], [8.398, 1.384, 22.451], [1.286, 5.397, 18.908], [1.411, 6.633, 22.458], [1.403, 10.513, 20.98], [5.226, 2.579, 18.072], [3.159, 6.676, 20.501], [3.153, 9.401, 20.699], [10.154, 6.672, 20.504], [8.406, 6.632, 22.459], [3.099, 4.749, 16.884], [6.701, 0.942, 18.305], [6.653, 1.423, 20.495], [4.906, 9.07, 22.507], [6.656, 7.924, 22.086], [2.396, 2.187, 15.191], [10.346, 0.251, 16.853], [10.155, 7.929, 22.083], [5.081, 5.389, 18.863], [8.34, 5.422, 18.879], [6.653, 2.675, 22.079], [8.407, 5.262, 20.986], [4.905, 6.63, 22.463], [1.665, 7.319, 17.265], [8.982, 4.116, 14.535], [1.357, 9.262, 15.313], [8.469, 9.487, 16.506], [6.797, 6.357, 16.933], [3.384, 2.221, 11.704], [0.407, 7.174, 15.126], [8.728, 7.802, 15.157], [8.641, 1.329, 14.104], [4.34, 9.844, 14.378], [5.554, 2.276, 11.701], [9.99, 3.838, 10.732]]}, "notes_on_the_results": {"known_limit": "Where our DFT code holds a lanthanide's 4f shell in the core, it uses pslibrary's PAW files with an added f projector. That projector was set by agreement with VASP, so a repeat in VASP isn't wholly independent. "}, "run_times": ["melt and quench of 2 cells with the learned potential PET-MAD, 64 runs (154 atoms): 1,922 to 4,210 s each on 4 vCPUs (AMD EPYC, Intel Xeon).", "r²SCAN relaxation in VASP, 128 runs (154 atoms): 624 to 10,352 s each on 16 vCPUs (AMD EPYC, Intel Xeon).", "HSE06 single point in VASP, 4 runs (154 atoms): 999 to 1,909 s each on 16 vCPUs (AMD EPYC, Intel Xeon)."]}